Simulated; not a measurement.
{"formula": "RbTiO(PO4)", "space_group": "Pna2_1", "property": "point defect", "of": {"defect": "Ga on Ti's site", "site": ["Ti", "4a", 0.2466, 0.7622, 0.817]}, "method": {"name": "HSE06 supercell at one k-point, with the atoms held where r²SCAN left them after a search in PBEsol, and corrected for its size", "program": "VASP 6.6.1, with our DFT code for the band gap and the permittivities, and pydefect 0.10.1 for the correction"}, "notes": ["Charges from +1 to −1 were calculated, in a supercell of 128 atoms whose images lie 12.4 Å apart. There, at one mean-value k-point, away from Γ, VASP relaxed twelve defect structures with PBEsol, and then, with r²SCAN, the best at each charge that the defect held. A relaxation stops, often at its first step in the second functional, once it is predicted to gain under 4 meV more in the first or 8 meV in the second, and that gain is counted. One that runs out of steps may have up to 50 meV left. The size correction (after Kumagai and Oba) uses a static permittivity of 13 to 28 by axis. Of two sites it is on the one that is lowest at a charge of −1, by 0.20 eV in PBEsol. Its other charges were started only there, and on another site its levels may differ.", "This Ga has no valence electron left to give once the defect's charge is −1, so at +1 the further holes are on the host's atoms. Only the nearest neighbours are listed, so longer bonds may be left out.", "The remaining notes are on the crystal's structure and ground state.", "In a wide-gap oxide of Ti, V, Nb, Ta, Mo or W, the gap in r²SCAN is typically 0 to 15% below the measured edge of absorption, by our tests."], "caution": "Some of these results are doubtful; see the notes after them.", "values": {"host_band_gap_eV": 4.79, "stable_charges": [1, 0, -1], "transition_levels": [{"charges": "+1/0", "above_valence_band_eV": 1.13, "below_conduction_band_eV": 3.66}, {"charges": "0/-1", "above_valence_band_eV": 1.29, "below_conduction_band_eV": 3.5}]}, "structure": {"cell": {"a": 12.981, "b": 6.525, "c": 10.551}, "sites": [["Rb", "4a", 0.1064, 0.1912, 0], ["Rb", "4a", 0.1165, 0.7828, 0.2487], ["Ti", "4a", 0.1287, 0.4986, 0.5675], ["Ti", "4a", 0.2466, 0.7622, 0.817], ["P", "4a", 0.0004, 0.3351, 0.3123], ["P", "4a", 0.1799, 0.0029, 0.5602], ["O", "4a", 0.0138, 0.4804, 0.4244], ["O", "4a", 0.0139, 0.5388, 0.6894], ["O", "4a", 0.095, 0.8035, 0.8337], ["O", "4a", 0.0978, 0.203, 0.292], ["O", "4a", 0.1133, 0.1922, 0.5887], ["O", "4a", 0.1141, 0.8136, 0.5301], ["O", "4a", 0.2208, 0.4589, 0.4306], ["O", "4a", 0.2227, 0.5511, 0.6837], ["O", "4a", 0.249, 0.4596, 0.1742], ["O", "4a", 0.2488, 0.5438, 0.9449]], "relaxed_in": "r²SCAN", "starting_structure": "a measured one from the Crystallography Open Database"}, "ground_state": {"method": "r²SCAN", "program": "our DFT code", "energy_above_hull_meV_per_atom": 0, "magnetic_order": "none"}, "notes_on_the_results": {"notes": ["VASP then ran HSE06 on three of the defect's structures and on the perfect cell, with the atoms held. Those are the states that were stable in r²SCAN or might become so, and the hybrid hasn't tested any other charge. The valence-band top is the perfect cell's highest level, moved by r²SCAN's step from its k-point to the true top, and the gap of 4.8 eV is HSE06's by our DFT code.", "As the Fermi level rises through the gap, the defect's charge goes from +1 to 0, then −1. (+1/0) lies 1.13 eV above the valence-band top and 3.66 eV below the conduction-band bottom. (0/−1) lies 1.29 eV above the valence-band top and 3.50 eV below the conduction-band bottom.", "Counting from the valence-band top, the study from r²SCAN's energies, in the same gap, has (+1/0) at 0.91 eV; (0/−1) at 1.30 eV.", "At a charge of −1, it has 6 O at 1.88 to 2.12 Å, where Ti had 6 O at 1.81 to 2.07 Å. At a charge of 0, with one unpaired electron and 75% of the atoms' spin on one O, it has 6 O at 1.90 to 2.08 Å, where Ti had 6 O at 1.81 to 2.07 Å. At a charge of +1, it has 6 O at 1.83 to 2.18 Å, where Ti had 6 O at 1.81 to 2.07 Å, and lies 0.3 Å off the site, and one O atom has moved 0.8 Å off its site, and two O have formed a bond of 1.51 Å.", "At a charge of +1, HSE06 leaves a force of 0.9 eV/Å, net of any in the perfect cell, on an atom, so that state might gain up to some tenths of an eV by relaxing.", "The charge 0 is stable by only 0.08 eV, which is within this method's error, so it may not be stable at all. In the study in r²SCAN, the last hole at a charge of +1 is bound hardly more deeply, if at all, than one that traps itself in the perfect crystal, which gains 0.91 eV with its self-interaction avoided. So it may belong or pass to the host, and that charge may not be stable. In such a compound of Ti, HSE06's gap may be too wide as well as too narrow, and the levels' depths err with it."], "on_the_method": {"known_error": "Only two deep acceptors' levels were checked, which were 0.06 and 0.13 eV deeper than measured."}}, "run_times": {"this_property": ["Our DFT code, r²SCAN single point (64 atoms, 12 k-points): 22 s on 4 vCPUs (AMD EPYC).", "Our DFT code, HSE06 single point (64 atoms, 8 k-points): 4.4 min on 32 vCPUs (Intel Xeon).", "Our DFT code, r²SCAN single point with band energies (64 atoms, 45 k-points, bands at 4 k-points): 23 s on 16 vCPUs (AMD EPYC).", "Our DFT code, r²SCAN DFPT Γ-point phonons, permittivity and Born charges with their ground state (64 atoms, 12 k-points, further k-points of its own for the field's response): 13 min on 16 vCPUs (Intel Xeon).", "pydefect, finite-size charge corrections, 13 runs: 2 to 5 s each on 4 vCPUs, summing to 38 s.", "Its runs, timed or not, include those on the perfect crystal, and the semilocal search for the defect's structures."]}}